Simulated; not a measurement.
{"formula": "C11H12ClNO4S", "space_group": "P-1", "property": "relaxed structure and formation energy", "method": {"name": "r²SCAN+rVV10", "program": "dft", "known_error": "On molecular and organic crystals with hydrogen in our tests, none with a Hubbard U, it put 14 formation energies 0.1 eV per atom below their measured enthalpies, and made volumes 5% too small, on average. Its competing phases and elements may have used any of our builds. Put on one zero, their energies agreed within 0.13 meV per atom in nine of ten, but about one magnetic run in fifty ended in another state."}, "notes": ["The hull is built from a list of measured and predicted phases of these elements, in the same method. Most of those were relaxed by a learned potential and then loosely by DFT, which in a few left the potential's cell as it was.", "The formation energy leaves out zero-point energy, which matters with so much hydrogen.", "The cohesive energy is relative to free atoms, and not to free molecules.", "An organic compound can lie far above the hull and still keep, since its bonds change only over high barriers.", "The groups are judged by their atoms' distances, and leave out bonds to metals.", "A label such as C1 counts that element's sites, in the structure's order.", "The formation energy is relative to graphite, H₂ molecules, O₂ molecules, N₂ molecules, orthorhombic S₈ and Cl₂ molecules.", "Our list of phases has no other structure of this formula, so none was compared.", "In a crystal of molecules, the gap in r²SCAN+rVV10 was typically 35 to 45% narrower than by G₀W₀ in our tests."], "structure": {"cell": {"a": 7.563, "b": 7.689, "c": 9.972, "alpha": 88.41, "beta": 85.47, "gamma": 84.14}, "sites": [["C", "2i", 0.0139, 0.2361, 0.487], ["C", "2i", 0.0382, 0.173, 0.3487], ["C", "2i", 0.0834, 0.2833, 0.7125], ["C", "2i", 0.0892, 0.6271, 0.2592], ["C", "2i", 0.1361, 0.2187, 0.5856], ["C", "2i", 0.1416, 0.7862, 0.8563], ["C", "2i", 0.1562, 0.6841, 0.4806], ["C", "2i", 0.1972, 0.1013, 0.296], ["C", "2i", 0.212, 0.6133, 0.3557], ["C", "2i", 0.2971, 0.4886, 0.0967], ["C", "2i", 0.3584, 0.1762, 0.7967], ["H", "2i", 0.0556, 0.6936, 0.9045], ["H", "2i", 0.1115, 0.9137, 0.902], ["H", "2i", 0.2686, 0.1535, 0.5643], ["H", "2i", 0.2798, 0.7386, 0.8708], ["H", "2i", 0.2939, 0.4463, -0.0062], ["H", "2i", 0.3133, 0.0927, 0.3533], ["H", "2i", 0.335, 0.3766, 0.1621], ["H", "2i", 0.3456, 0.5497, 0.3362], ["H", "2i", 0.3521, 0.0431, 0.7633], ["H", "2i", 0.3921, 0.5859, 0.1024], ["H", "2i", 0.4142, 0.1725, 0.8939], ["H", "2i", 0.4404, 0.2454, 0.7223], ["O", "2i", 0.1207, 0.5636, 0.134], ["O", "2i", 0.1845, 0.2663, 0.8179], ["O", "2i", 0.3652, 0.5483, 0.6717], ["O", "2i", 0.4186, 0.8328, 0.5718], ["N", "2i", 0.1227, 0.8003, 0.7117], ["S", "2i", 0.2914, 0.7086, 0.6095], ["Cl", "2i", 0.2399, 0.0151, 0.1374]], "relaxed_in": "r²SCAN+rVV10", "before_relaxation": {"source": "a measured one from the Crystallography Open Database", "space_group": "P-1", "cell": {"a": 7.578, "b": 7.904, "c": 10.002, "alpha": 88.88, "beta": 86.29, "gamma": 84.18}, "sites": [["C", "2i", 0.0098, 0.2358, 0.4871], ["C", "2i", 0.033, 0.1725, 0.3483], ["C", "2i", 0.0834, 0.2829, 0.7102], ["C", "2i", 0.0866, 0.6303, 0.2613], ["C", "2i", 0.1343, 0.2194, 0.5848], ["C", "2i", 0.1485, 0.781, 0.8551], ["C", "2i", 0.1565, 0.6868, 0.4811], ["C", "2i", 0.1901, 0.0988, 0.2982], ["C", "2i", 0.2106, 0.6156, 0.3565], ["C", "2i", 0.2848, 0.4825, 0.102], ["C", "2i", 0.361, 0.1808, 0.7939], ["H", "2i", 0.0697, 0.6998, 0.8942], ["H", "2i", 0.1177, 0.8921, 0.8969], ["H", "2i", 0.2509, 0.166, 0.5653], ["H", "2i", 0.2721, 0.7405, 0.871], ["H", "2i", 0.2862, 0.4346, 0.0122], ["H", "2i", 0.2873, 0.0931, 0.3541], ["H", "2i", 0.3118, 0.3909, 0.1671], ["H", "2i", 0.3267, 0.56, 0.3385], ["H", "2i", 0.351, 0.0663, 0.7612], ["H", "2i", 0.3742, 0.5638, 0.1029], ["H", "2i", 0.4205, 0.1726, 0.8782], ["H", "2i", 0.4306, 0.2431, 0.7271], ["O", "2i", 0.114, 0.5672, 0.1362], ["O", "2i", 0.1882, 0.2685, 0.8156], ["O", "2i", 0.3659, 0.552, 0.6679], ["O", "2i", 0.4171, 0.8275, 0.5745], ["N", "2i", 0.1279, 0.7971, 0.7109], ["S", "2i", 0.2929, 0.7081, 0.6101], ["Cl", "2i", 0.2293, 0.0142, 0.1412]]}}, "values": {"formation_energy_eV_per_atom": -0.241, "energy_above_hull_meV_per_atom": 327, "cohesive_energy_eV_per_atom": 4.69, "band_gap_eV": 2.98, "gap_is_direct": false, "least_direct_gap_eV": 3.01, "density_g_per_cm3": 1.67, "volume_Å3_per_atom": 9.58, "magnetic_order": "none", "covalent_groups_of_non_metals_per_formula_unit": {"C11H12ClNO4S": 1}, "dimensions_of_bonding": 0, "is_polar": false, "nearest_neighbours_Å": {"C–H": 1.08, "C–C": 1.34, "C–O": 1.34, "C–N": 1.39, "O–S": 1.44, "C–Cl": 1.73}, "neighbours": {"C1": "3 C (1 at 1.39, 1 at 1.40 and 1 at 1.47 Å)", "C2": "2 C at 1.34 and 1.47 Å and 1 N at 1.39 Å", "C3 and C4": "1 O at 1.34 to 1.35 Å and 2 C at 1.38 to 1.42 Å", "C5 and C9": "1 H at 1.08 Å and 2 C at 1.38 to 1.40 Å (C–C–C 117 to 119°)", "C6": "3 H at 1.09 Å and 1 N at 1.46 Å", "C7": "2 C at 1.39 Å (124° apart) and 1 S at 1.73 Å", "C8": "1 H at 1.08 Å, 1 C at 1.34 Å and 1 Cl at 1.73 Å (C–C–Cl 126°)", "C10 and C11": "3 H at 1.09 Å and 1 O at 1.42 to 1.43 Å", "H1, H2, H3, H4, H5, H6, H7, H8, H9, H10, H11 and H12": "1 C at 1.08 to 1.09 Å", "O1 and O2": "2 C at 1.34 to 1.43 Å (117° apart)", "O3 and O4": "1 S at 1.44 to 1.45 Å", "N": "2 C at 1.39 and 1.46 Å (126° apart) and 1 S at 1.68 Å", "S": "2 O at 1.44 and 1.45 Å (115° apart), 1 N at 1.68 Å and 1 C at 1.73 Å", "Cl": "1 C at 1.73 Å"}, "lowest_mixture_of_other_formulas": [{"formula": "H2O", "space_group": "R-3", "share_of_atoms": 0.4, "formation_energy_eV_per_atom": -1.067, "structure_is_from": "the Materials Project"}, {"formula": "C", "share_of_atoms": 0.367}, {"formula": "NH4Cl", "space_group": "P-43m", "share_of_atoms": 0.2, "formation_energy_eV_per_atom": -0.706, "structure_is_from": "the Materials Project"}, {"formula": "S", "share_of_atoms": 0.033}], "energy_above_that_mixture_meV_per_atom": 327}, "measured": ["Measured at 120 K: a = 7.578 Å, b = 7.904 Å, c = 10.002 Å, α = 88.88°, β = 86.29° and γ = 84.18° (Bassin et al., Acta Crystallographica E, 2011; COD 2228782). The relaxed volume is 3.3% smaller. In the measured cell, the relaxed fractional coordinates put every atom but H within 0.12 Å of its measured place, and every H within 0.24 Å. A measured place of H is often rough, above all where it was found with X-rays, which hardly see H and put it too near the atom that it is bonded to."], "notes_on_the_results": {"notes": ["DFT reaches this structure both by itself and after a learned potential has taken the relaxation's first steps. No distortion of lower symmetry was looked for, except any that an order of spins or orbitals brings, so the crystal may be unstable against one.", "The strongest bonds, judged by their lengths, form separate C₁₁H₁₂O₄NSCl groups, and the shortest contact between those is H–O at 2.24 Å. Between atoms other than H it is O–O at 2.97 Å.", "No moments survive from a start with parallel spins.", "The band gap is indirect, from the zone-boundary point k = (0.5, 0.5, 0) to the zone-boundary point k = (0.5, 0, 0.5). The least direct gap lies at the zone-boundary point k = (0.5, 0, 0.5). Here k is in the reciprocal axes of the conventional cell."]}, "run_times": {"relaxation_and_ground_state": ["The learned potential PET-MAD, first guess at the structure, which DFT may not use (60 atoms): 49 s on 4 vCPUs (AMD EPYC).", "r²SCAN+rVV10 single point, 2 runs (60 atoms, 18 k-points, spin-polarised): 15 to 16 s each on 16 vCPUs (AMD EPYC).", "r²SCAN+rVV10 relaxation, 4 runs (60 atoms): from 12 s (18 k-points, 2 steps) to 50 s (18 k-points, 16 steps) on 16 vCPUs (AMD EPYC), summing to 1.9 min.", "r²SCAN+rVV10 single point with band energies, 2 runs (60 atoms, 18 k-points): 15 s (bands at 30 k-points) and 16 s (bands at 80 k-points) on 16 vCPUs (AMD EPYC).", "Together these used 51 vCPU-minutes."]}}